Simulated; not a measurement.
{"formula": "NdCrGe3", "space_group": "P6_3/mmc", "property": "phonon spectrum", "method": {"name": "harmonic phonons by finite displacements in r²SCAN", "program": "Our DFT code for the forces and phonopy 4.13 for the interpolation, with our own scripts for the force constants and sums", "known_error": "In our tests on crystals that r²SCAN makes magnetic metals, the highest optical frequency at Γ, without any longitudinal shift, was typically 4% from the measured one and at worst 19% (12 crystals), but it gave a stable ferromagnet (hcp Co) a large imaginary mode in two programs."}, "notes": ["The force constants are from frozen waves at 4 distinct wavevectors, on a superlattice that is at least 11 Å across.", "Its magnetic state has less symmetry than its space group, as has any distortion that comes with it, which can split modes, and where it makes two kinds of one named point, the softer is listed.", "The electrons are smeared by 0.15 eV, which weakens any anomaly that comes from the Fermi surface.", "The sums over the modes are given whether or not the crystal survives to each temperature, and leave out anharmonicity, thermal expansion, the electrons' part and the spins' part.", "The sums also lack the part of the 4f electrons that are held in the core.", "The k-points can move a metal's low modes far: in our tests a denser mesh raised one by half in one metal, and made a large imaginary one real in another.", "An instability that the Fermi surface causes between the calculated wavevectors could be missed, as could a weak one to a uniform strain.", "The Debye temperature is that of a Debye spectrum with the same mean frequency, and can lie far from the usual one, which rests on the sound waves.", "The dispersion's lines are in the reciprocal axes of the conventional cell, and run from Γ up to the wave that doubles the primitive cell. A point with * is interpolated, which is least sure for the lowest branches, and can make a real mode imaginary.", "Our tests of these vibrations against measurement had no crystal with a partly filled 4f shell in the core.", "The remaining notes are on the crystal's structure and ground state.", "Nd is calculated as trivalent, with its 4f electrons held in the core, so their moment and levels are left out. Its PAW file is pslibrary's, regenerated with an added f projector that was set by agreement with VASP.", "r²SCAN puts the magnetic metals Cr, Fe and Co too low in energy beside many of their compounds, so one that has been made can seem unstable, most of all where that element is among its competing phases.", "r²SCAN can give a metal moments that are too large, or that the real one lacks, and can choose the wrong order."], "caution": "Some of these results are doubtful; see the notes after them.", "structure": {"cell": {"a": 6.15, "c": 5.884}, "sites": [["Nd", "2c", "1/3", "2/3", 0.25], ["Cr", "2a", 0, 0, 0], ["Ge", "6h", 0.8045, 0.609, 0.25]], "relaxed_in": "r²SCAN", "starting_structure": "a measured one from the Crystallography Open Database"}, "values": {"has_imaginary_modes": false, "highest_frequency_cm-1": 290, "optical_frequencies_at_gamma_cm-1": [57, 57, 58, 109, 109, 113, 116, 116, 129, 129, 137, 147, 157, 157, 158, 203, 203, 209, 209, 210, 212, 214, 214, 240, 240, 254, 290], "frequencies_at_zone_boundary_cm-1": {"M": [48, 60, 63, 66, 76, 100, 101, 105, 106, 123, 130, 131, 139, 141, 146, 151, 154, 161, 169, 192, 193, 200, 201, 212, 214, 216, 246, 253, 272, 281], "A": [54, 54, 54, 54, 75, 83, 96, 96, 105, 105, 113, 116, 140, 142, 147, 147, 152, 152, 198, 198, 204, 204, 207, 219, 230, 230, 234, 234, 263, 271], "L": [62, 63, 79, 85, 91, 95, 105, 105, 108, 112, 116, 119, 134, 142, 144, 149, 153, 154, 186, 187, 191, 194, 195, 204, 230, 236, 247, 247, 263, 275]}, "dispersion_cm-1": {"(ζ, 0, 0)": {"ζ = 0": [0, 0, 0, 57, 57, 58, 109, 109, 113, 116, 116, 129, 129, 137, 147, 157, 157, 158, 203, 203, 209, 209, 210, 212, 214, 214, 240, 240, 254, 290], "ζ = 1/4*": [37, 39, 55, 64, 71, 82, 94, 106, 110, 116, 120, 131, 135, 139, 146, 148, 156, 159, 194, 198, 199, 208, 211, 212, 213, 215, 236, 243, 268, 286], "ζ = 1/2": [48, 60, 63, 66, 76, 100, 101, 105, 106, 123, 130, 131, 139, 141, 146, 151, 154, 161, 169, 192, 193, 200, 201, 212, 214, 216, 246, 253, 272, 281]}, "(ζ, ζ, 0)": {"ζ = 0": [0, 0, 0, 57, 57, 58, 109, 109, 113, 116, 116, 129, 129, 137, 147, 157, 157, 158, 203, 203, 209, 209, 210, 212, 214, 214, 240, 240, 254, 290], "ζ = 1/3*": [50, 54, 74, 78, 82, 91, 95, 109, 116, 119, 120, 134, 140, 140, 149, 152, 153, 155, 180, 181, 184, 202, 212, 215, 216, 217, 225, 266, 275, 276], "ζ = 1/2": [48, 60, 63, 66, 76, 100, 101, 105, 106, 123, 130, 131, 139, 141, 146, 151, 154, 161, 169, 192, 193, 200, 201, 212, 214, 216, 246, 253, 272, 281]}, "(0, 0, ζ)": {"ζ = 0": [0, 0, 0, 57, 57, 58, 109, 109, 113, 116, 116, 129, 129, 137, 147, 157, 157, 158, 203, 203, 209, 209, 210, 212, 214, 214, 240, 240, 254, 290], "ζ = 1/4*": [34, 34, 58, 58, 60, 63, 101, 101, 104, 111, 111, 136, 136, 138, 145, 147, 158, 158, 200, 200, 205, 205, 208, 216, 223, 223, 238, 238, 257, 282], "ζ = 1/2": [54, 54, 54, 54, 75, 83, 96, 96, 105, 105, 113, 116, 140, 142, 147, 147, 152, 152, 198, 198, 204, 204, 207, 219, 230, 230, 234, 234, 263, 271]}}, "density_of_states": {"bin_width_cm-1": 20, "percent_of_modes": [0, 1, 4, 10, 8, 13, 10, 15, 1, 12, 10, 7, 4, 6, 1]}, "mean_frequency_cm-1": 155, "mean_frequency_by_element_cm-1": {"Nd": 93, "Cr": 198, "Ge": 160}, "debye_temperature_of_the_mean_frequency_K": 296, "widest_gap_cm-1": 8, "branch_groups": [{"branches": 18, "range_cm-1": [0, 161], "kinetic_energy_percent": {"Ge": 61, "Nd": 31}}, {"branches": 12, "range_cm-1": [169, 290], "kinetic_energy_percent": {"Ge": 59, "Cr": 38}}], "zero_point_energy_meV_per_atom": 28.7, "vibrational_free_energy_meV_per_atom": {"50 K": 28, "100 K": 24, "200 K": 3, "298 K": -28, "600 K": -168, "1000 K": -414}, "vibrational_entropy_J_per_K_mol_atoms": {"50 K": 3.9, "100 K": 12.5, "200 K": 26.2, "298 K": 35.4, "600 K": 52.4, "1000 K": 65.0}, "isochoric_heat_capacity_J_per_K_mol_atoms": {"50 K": 8.0, "100 K": 16.7, "200 K": 22.2, "298 K": 23.7, "600 K": 24.6, "1000 K": 24.8}, "isochoric_specific_heat_at_298_K_J_per_g_K": 0.286, "mean_on_site_force_constant_N_per_m": {"Nd": 87, "Cr": 130, "Ge": 124}, "rms_displacement_along_one_axis_at_298_K_Å": {"Nd": 0.094, "Cr": 0.08, "Ge": 0.084}, "rms_displacement_along_one_axis_at_0_K_Å": {"Nd": 0.038, "Cr": 0.044, "Ge": 0.041}, "rms_displacement_by_axis_at_298_K_Å": {"Nd": {"c": 0.1, "perpendicular to c": 0.091}, "Cr": {"c": 0.078, "perpendicular to c": 0.082}, "Ge": {"c": 0.095, "perpendicular to c": 0.078}}}, "ground_state": {"method": "r²SCAN", "program": "our DFT code", "energy_above_hull_meV_per_atom": 50, "magnetic_order_without_4f_moments": "antiferromagnetic"}, "notes_on_the_results": {"notes": ["The zone's boundary is listed only where a wave doubles the cell. The softest mode there has 60% of its kinetic energy on Nd and 36% on Ge, and moves the atoms mostly along c. Nd moves furthest.", "It's calculated as a metal, without LO–TO splitting, so if the real crystal has a gap, the top of each band of modes may be too low.", "The forces are those of its calculated antiferromagnetic order at 0 K."]}, "run_times": {"this_property": ["Our DFT code, r²SCAN single point, 34 runs (spin-polarised): from 60 s (20 atoms, 320 k-points) to 26 min (40 atoms, 160 k-points) on 16 vCPUs (Intel Xeon), summing to 6.2 h.", "phonopy, phonon spectrum and thermal properties from given force constants (10 atoms): 1 s on 4 vCPUs (Intel Xeon).", "phonopy, phonon density of states from given force constants (10 atoms): 2 s on 4 vCPUs (Intel Xeon).", "phonopy, phonon dispersion from given force constants (10 atoms): 1 s on 4 vCPUs (Intel Xeon).", "Together these used 100 vCPU-hours."]}}